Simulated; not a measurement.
{"subject": "Segregation of C as an interstitial to the Σ5 (210)[001] symmetric tilt boundary of Al3Sc (L12)", "series": ["Guests as interstitials at the Σ5 (210)[001] symmetric tilt boundary of Al3Sc (L12), in which the guest changes", "C as an interstitial at the grain boundaries of Al3Sc (L12), in which the boundary changes"], "method": "Plane-wave PAW r²SCAN, at a cutoff of 390 eV, with no spin–orbit coupling, zero-point energy or entropy. The periodic cell has 168 sites and one guest for every 1.12 nm² of the boundary, 9.1 Å from its images. Its size is fixed, and its second boundary, whose atoms are held, is 13.2 Å away. The learned potential PET-MAD proposed forms at the boundary from 65 starts. r²SCAN relaxed 6 of those forms, mostly the likeliest to be lowest. The perfect crystal, in a cell of 108 sites, was searched likewise. Throughout, the perfect crystal included, the guest is an added atom. It may prefer another sort of site, which isn't compared here. A guest beside a vacancy wasn't tried, and a large one may lie lower there. Relaxations ran to 0.015 eV/Å, looser than the program's default, on 3 k-points with a Gaussian smearing of 0.25 eV. Each energy is a single point on 18 k-points, at a smearing of 0.15 eV, with a search for lower electronic states, extrapolated to no smearing. In those the program solves a few k-points and interpolates to the rest, which isn't its default, and the search's trials take a coarser mesh. The other cells' meshes are about as dense. The other methods are such single points on r²SCAN's lowest structures, scaled to their own volume of Al3Sc: PBEsol (390 eV, lengths × 0.9961) and RPBE (390 eV, lengths × 1.0128). Neighbours are an element's atoms up to 1.25 times as far as its nearest. A Bader charge is left out where the program warned that the basins are ill-defined. A segregation energy is a form's energy less that of the guest's lowest form in the perfect crystal, so a negative one means that the boundary binds it. Whether the guest would dissolve or precipitate isn't tested.", "known_errors": "In our tests on 6 cases in conducting compounds, twice the area moved the lowest segregation energy by 0.03 eV on average (3% of the mean size, and at most 0.05 eV), and the change in the work of separation by 0.02 eV on average (2% of the mean size, and at most 0.03 eV). Harder searches on other potentials found a form over 0.05 eV lower, in the bulk or at the boundary, in 1 of 20 random cases, and on the faces in 1 of 20. The wider cells were of NiAl, RuAl and TiN, the searches were in those, ZrN and TaN, and neither had a silicide or an antisite. An added guest in a conducting compound has many forms. ", "lab_check": "Too few measurements could be compared to pass or fail our segregation energies in conducting compounds. Against the only one, a loosely measured free energy in NiAl, r²SCAN bound the guest too strongly, by 438% of the measured size.", "clean_boundary": {"method": "r²SCAN", "crystal": "L12", "sigma": 5, "disorientation_deg": 36.87, "energy_J_m2": 0.9, "excess_volume_A": 0.41, "work_of_separation_J_m2": 2.28, "roomiest_hole_radius_A": 2.34, "roomiest_hole_radius_in_the_bulk_A": 2.04, "repeat_in_coincidence_cells": 1, "found_by": "A search of 1,721 trials on interatomic potentials, ranked by the learned PET-MAD, varied the grains' slide, the boundary's number of atoms and its repeat, at the crystal's composition. r²SCAN relaxed the lowest candidates, and this is the lowest of those that ended soundly, or the simplest that ties with it. Another form lies within 3% of its energy."}, "in_the_perfect_crystal": [{"form": "interstitial", "r²SCAN": {"nearest_site_of_the_clean_cell_A": 2.04, "guest_to_neighbours_A": {"Al": [2.03, 2.03, 2.03, 2.03], "Sc": [2.17, 2.17]}, "guest_Voronoi_volume_A3": 8.9, "largest_move_of_the_host_A": 0.13, "guest_Bader_charge_e": -3.26}}], "at_the_boundary": [{"form": "interstitial, 2.7 Å from the plane", "such_places_per_nm2": 5.36, "r²SCAN": {"nearest_site_of_the_clean_cell_A": 2.02, "guest_to_neighbours_A": {"Al": [2.03, 2.04, 2.04, 2.06], "Sc": [2.24, 2.26]}, "guest_Voronoi_volume_A3": 9.4, "largest_move_of_the_host_A": 0.13, "guest_Bader_charge_e": -3.18, "segregation_energy_eV": -0.41}}, {"form": "interstitial, 3.0 Å from the plane", "such_places_per_nm2": 5.36, "r²SCAN": {"nearest_site_of_the_clean_cell_A": 2.0, "guest_to_neighbours_A": {"Al": [2.0, 2.01, 2.01, 2.02], "Sc": [2.17, 2.17]}, "guest_Voronoi_volume_A3": 8.8, "largest_move_of_the_host_A": 0.13, "segregation_energy_eV": -0.39}}, {"form": "interstitial, 0.9 Å from the plane", "such_places_per_nm2": 5.36, "r²SCAN": {"nearest_site_of_the_clean_cell_A": 2.0, "guest_to_neighbours_A": {"Al": [2.03, 2.07, 2.09, 2.1], "Sc": [2.22, 2.23]}, "guest_Voronoi_volume_A3": 9.7, "largest_move_of_the_host_A": 0.28, "segregation_energy_eV": -0.22}}, {"form": "interstitial, 1.2 Å from the plane", "such_places_per_nm2": 5.36, "r²SCAN": {"nearest_site_of_the_clean_cell_A": 1.84, "guest_to_neighbours_A": {"Al": [1.96, 1.96, 2.0], "Sc": [2.17, 2.17]}, "guest_Voronoi_volume_A3": 11.3, "largest_move_of_the_host_A": 0.17, "segregation_energy_eV": -0.13}}, {"form": "interstitial, 2.1 Å from the plane", "such_places_per_nm2": 5.36, "r²SCAN": {"nearest_site_of_the_clean_cell_A": 1.89, "guest_to_neighbours_A": {"Al": [1.97, 1.97, 2.0], "Sc": [2.15, 2.16]}, "guest_Voronoi_volume_A3": 11.4, "largest_move_of_the_host_A": 0.2, "segregation_energy_eV": -0.12}}, {"form": "interstitial, 3.8 Å from the plane", "such_places_per_nm2": 5.36, "r²SCAN": {"nearest_site_of_the_clean_cell_A": 1.98, "guest_to_neighbours_A": {"Al": [2.03, 2.03, 2.06, 2.07], "Sc": [2.16, 2.18]}, "guest_Voronoi_volume_A3": 9.1, "largest_move_of_the_host_A": 0.23, "segregation_energy_eV": -0.05}}], "lowest_form": {"segregation_energy_eV": {"r²SCAN": -0.41, "PBEsol": -0.37, "RPBE": -0.34}, "agreement": "The methods agree on the sign. In r²SCAN, PBEsol and RPBE the boundary binds the guest. They span 0.07 eV, or 17% of the largest."}, "cohesion": {"method": "The cell is parted at the weakest cut that was found for the clean boundary (others may be as weak) by 13 Å of vacuum, with a dipole correction, and relaxed. The change in the work of separation is the guest's energy on the faces less that in its lowest form at the boundary (Rice and Wang's measure), so a positive one strengthens it and a negative one embrittles it. This is ideal brittle parting, with no plasticity, and it matters only as far as the guest gathers there. r²SCAN relaxed 3 of the potential's forms on the faces.", "lab_check": "Too few measurements could be compared to pass or fail our changes to cohesion in conducting compounds. r²SCAN had the right sign for 0 of 2 guests that mechanical tests find to strengthen NiAl's boundaries, or for 2 of 2 with the guest left where the cut finds it. No other compound was checked.", "with_the_guest_in_its_lowest_form_on_or_just_under_either_face": {"form": "added, 1.7 Å beneath the outermost plane of a face that ends in Al, though open to the vacuum", "r²SCAN": {"guest_to_neighbours_A": {"Al": [1.99, 1.99, 2.03], "Sc": [2.12, 2.21]}, "largest_move_of_the_host_A": 0.21, "guest_Bader_charge_e": -2.9, "change_in_work_function_eV": 0.02, "segregation_energy_eV": -0.99}, "change_in_work_of_separation_eV_per_guest": {"r²SCAN": -0.58, "PBEsol": -0.51, "RPBE": -0.58}, "at_this_coverage": {"r²SCAN": {"J_m2": -0.08, "percent_of_the_clean_work": -3.6}}, "agreement": "The methods agree on the sign. In r²SCAN, PBEsol and RPBE it lowers the work of separation of the boundary. They span 0.07 eV, or 12% of the largest."}, "with_the_guest_left_where_that_cut_finds_it": "That cut misses the guest, which stays 2.6 Å under a face."}, "structure": {"about": "The lowest form at the boundary, relaxed in r²SCAN, in Å, from the guest outwards. The boundary is normal to z.", "cell": [[12.26, 0.0, 0.0], [0.0, 9.138, 0.0], [0.0, 0.0, 26.415]], "atoms": "C 0.00 0.00 0.00; Al 0.00 -1.85 -0.85; Al -2.04 -0.01 0.10; Al 2.04 -0.02 0.10; Al 0.00 1.77 1.06; Sc 0.00 1.19 -1.90; Sc 0.00 -0.99 2.03; Al -2.08 2.71 -0.49; Al 2.08 2.71 -0.49; Al -2.11 -1.13 -2.59; Al 2.11 -1.13 -2.59; Al -2.06 -2.79 1.17; Al 2.06 -2.79 1.17; Al -2.05 0.88 2.93; Al 2.06 0.88 2.93; Al -2.04 -3.56 -1.46; Al 2.04 -3.56 -1.46; Al -4.08 -1.84 -0.81; Al 4.08 -1.84 -0.81; Sc 0.00 4.55 0.25; Al -4.08 1.80 1.10; Al 4.08 1.80 1.10; Sc 4.08 1.11 -1.86; Al 2.05 1.01 -4.01; Al -2.05 1.01 -4.01; Sc -4.08 1.11 -1.86; Sc -4.08 -0.95 2.00; Sc 4.08 -0.95 2.00; Al -2.06 3.63 2.08; Al 2.06 3.63 2.08; Sc 0.00 2.69 3.87; Al 0.00 -3.72 2.99; Al 2.06 -1.87 3.89; Al -2.06 -1.87 3.89; Al 0.00 -0.04 4.79; Sc 0.00 -3.47 -3.61; Al 2.06 3.48 -2.97; Al -2.06 3.49 -2.97; Al 0.00 2.74 -4.67; Sc 0.00 -0.03 -5.71; Al 2.04 -1.94 -5.02; Al -2.04 -1.94 -5.02; Al -6.13 -0.01 0.13; Sc -4.10 4.56 0.24; Sc 4.10 4.56 0.24; Al 4.09 -3.68 2.98; Sc -4.09 2.71 3.88; Sc 4.09 2.71 3.88; Al -4.09 -3.68 2.98; Al -2.04 1.78 5.66; Al 2.04 1.78 5.67; Al -4.09 -0.04 4.77; Al 4.09 -0.04 4.77; Sc 0.00 -2.77 5.73; Sc 4.08 -3.47 -3.61; Sc -4.08 -3.47 -3.61; Al 6.13 2.65 -0.47; Al -6.13 -1.09 -2.53; Al 4.09 2.73 -4.67; Al -4.10 2.74 -4.67; Al -6.13 -2.76 1.15; Al 6.13 0.89 2.91; Al -2.04 4.53 4.83; Al 2.04 4.53 4.83; Al 2.04 -0.95 6.60; Al -2.04 -0.95 6.60; Sc -4.09 -0.03 -5.70; Sc 4.09 -0.03 -5.70; Al 0.00 -2.80 -6.57; Al -2.04 1.79 -6.63; Al 2.05 1.79 -6.63; Al 6.13 -3.56 -1.48; Al 6.13 1.00 -4.00; Al -6.13 3.64 2.08; Al -6.13 -1.86 3.87; Al 2.04 4.53 -5.61; Al -2.05 4.53 -5.61; Sc 0.00 0.88 7.51; Sc -4.09 -2.76 5.74; Sc 4.09 -2.76 5.74; Al 0.00 3.64 6.65; Al 6.12 3.47 -2.94; Al -2.04 -0.93 -7.55; Al 2.05 -0.93 -7.55; Al 6.13 -1.93 -4.99; Al 4.09 -2.80 -6.57; Al -4.09 -2.80 -6.57; Sc 0.00 3.61 -7.49; Al 0.00 0.88 -8.44; Al -6.13 1.78 5.67; Sc -4.08 0.88 7.50; Sc 4.09 0.88 7.50; Al -4.08 3.64 6.65; Al 4.09 3.64 6.65; Al 2.04 -3.69 7.62; Al -2.04 -3.69 7.62; Al 0.00 -1.88 8.55; Al -2.04 2.77 8.22; Al 2.04 2.77 8.22; Al 6.13 4.54 4.83; Al 6.13 -0.95 6.59; Al -6.13 1.80 -6.62; Sc -4.09 3.61 -7.49; Sc 4.09 3.61 -7.49; Al -2.04 -3.69 -8.39; Al 2.04 -3.69 -8.39; Al -4.09 0.88 -8.44; Al 4.09 0.88 -8.44; Al -2.04 -0.13 9.21; Al 2.04 -0.13 9.21; Al 6.13 4.53 -5.60; Sc 0.00 -1.86 -9.34; Al -4.09 -1.88 8.55; Al 4.09 -1.88 8.55; Al 6.13 -0.93 -7.55; Al 2.04 2.71 -9.34; Al -2.04 2.71 -9.34; Sc -4.09 -1.86 -9.34; Sc 4.09 -1.86 -9.34; Al 6.13 -3.69 7.62; Al 2.04 -0.03 -10.30; Al -2.04 -0.03 -10.30; Sc 0.00 4.33 9.60; Al -6.13 2.77 8.22; Al -2.04 -2.61 10.26; Al 2.04 -2.61 10.26; Al -6.13 -3.69 -8.39; Al -2.04 1.96 10.69; Al 2.04 1.96 10.69; Al -6.13 -0.13 9.21; Al 0.00 4.53 -10.24; Sc -4.09 4.33 9.60; Sc 4.09 4.33 9.60; Sc 0.00 1.81 -11.20; Sc 0.00 -0.24 11.35; Al -6.13 2.71 -9.34; Al -2.04 -2.79 -11.13; Al 2.04 -2.79 -11.13; Al -4.09 4.53 -10.24; Al 4.09 4.53 -10.24; Al -6.13 -0.03 -10.29; Sc 4.09 1.81 -11.20; Sc -4.09 1.81 -11.20; Sc -4.09 -0.24 11.35; Sc 4.09 -0.24 11.35; Al 0.00 -0.92 -12.12; Al -6.13 -2.61 10.26; Al -6.13 1.96 10.69; Al 0.00 2.69 12.40; Al -2.04 4.44 11.74; Al 2.04 4.44 11.74; Al 2.04 3.62 -12.06; Al -2.04 3.62 -12.06; Al -4.09 -0.92 -12.12; Al 4.09 -0.92 -12.12; Al -6.13 -2.79 -11.13; Al -2.04 -1.79 12.73; Al 2.05 -1.79 12.73; Al -2.04 0.88 -13.08; Al 2.05 0.88 -13.08; Al -4.09 2.69 12.40; Al 4.09 2.69 12.40; Sc 0.00 -3.69 -12.97; Al -6.13 4.44 11.74; Al 6.13 3.62 -12.06; Sc -4.09 -3.69 -12.97; Sc 4.09 -3.69 -12.97; Al -6.13 -1.80 12.73; Al -6.13 0.88 -13.08"}, "run_times": ["relaxations with the learned potential PET-MAD, which propose the guest's sites, 3 runs (108 to 168 atoms): 180 to 291 s each on 16 vCPUs (AMD EPYC, Intel Xeon).", "r²SCAN relaxation, 15 runs (108 to 169 atoms): 45 to 232 s each on 8 vCPUs (AMD EPYC).", "r²SCAN single point, with a search for lower electronic states, in the DFT code, 2 runs (108 to 109 atoms): 245 to 312 s each on 8 vCPUs (AMD EPYC).", "PBEsol stresses of the perfect crystal, for its lattice, in the DFT code (4 atoms): 5 s on 16 vCPUs (AMD EPYC).", "PBEsol single point, with a search for lower electronic states, in the DFT code, 2 runs (108 to 109 atoms): 105 to 123 s each on 8 vCPUs (AMD EPYC).", "RPBE stresses of the perfect crystal, for its lattice, in the DFT code (4 atoms): 5 s on 16 vCPUs (AMD EPYC).", "RPBE single point, with a search for lower electronic states, in the DFT code, 2 runs (108 to 109 atoms): 108 to 111 s each on 8 vCPUs (AMD EPYC).", "r²SCAN single point, with a search for lower electronic states, in the DFT code, 4 runs (168 to 169 atoms): 23 to 36 s each on one H200.", "r²SCAN single point, with a search for lower electronic states, in the DFT code, 7 runs (168 to 169 atoms): 27 to 40 s each on one H100.", "PBEsol single point, with a search for lower electronic states, in the DFT code, 3 runs (168 to 169 atoms): 20 to 27 s each on one H100.", "PBEsol single point, with a search for lower electronic states, in the DFT code, 2 runs (168 to 169 atoms): 17 to 26 s each on one H200.", "RPBE single point, with a search for lower electronic states, in the DFT code, 3 runs (169 atoms): 24 to 31 s each on one H200.", "RPBE single point, with a search for lower electronic states, in the DFT code, 2 runs (168 atoms): 20 to 28 s each on one H100."]}